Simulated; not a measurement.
{"formula": "Rb2CN2", "space_group": "C2/m", "property": "band gap", "method": {"name": "HSE06, without phonons or spin–orbit coupling, but for the values that name the coupling", "program": "dft", "known_error": "In our tests on crystals other than halides to which it gave 4 to 6 eV, HSE06 missed 14 measured band gaps by 0.4 eV on average, nearly always too narrow, and 28 edges of absorption by as much, either way."}, "caution": "The crystal's structure or ground state is in some doubt; see the notes after the results.", "structure": {"cell": {"a": 6.083, "b": 5.989, "c": 5.979, "beta": 108.53}, "sites": [["Rb", "4i", 0.3234, 0, 0.7126], ["C", "2a", 0, 0, 0], ["N", "4i", 0.1545, 0, 0.1935]], "relaxed_in": "r²SCAN", "starting_structure": "a calculated one from the Materials Project"}, "values": {"band_gap_eV": 4.17, "gap_type": "direct", "valence_top_at": "Γ", "conduction_bottom_at": "Γ", "least_direct_gap_eV": 4.17, "band_gap_with_spin_orbit_eV": 4.17}, "ground_state": {"method": "r²SCAN", "program": "dft", "energy_above_hull_meV_per_atom": 0, "band_gap_eV": 3.46, "magnetic_order": "none"}, "notes_on_the_results": {"notes": ["Spin–orbit coupling doesn't change the gap in r²SCAN on this structure, and so is taken not to change HSE06's.", "The remaining notes are on the crystal's structure and ground state.", "Only estimates put some other structures of this formula higher, so one may still be lower. They rest partly on a stored DFT result in the DFT code's r²SCAN, and partly on a structure that a learned potential relaxed, and DFT didn't."]}, "run_times": {"this_property": ["HSE06 single point with band energies (5 atoms, 50 k-points, bands at 5 k-points): 8 s on 16 vCPUs (AMD EPYC).", "r²SCAN+SOC single point with band energies (5 atoms, 96 k-points, with a search for the band edges over many further k-points): 7 s on 16 vCPUs (AMD EPYC).", "Together these used 4.0 vCPU-minutes.", "Of these, the runs added for a study of the band edges with spin–orbit coupling (methods run: r²SCAN+SOC) used 1.9 vCPU-minutes.", "A calculation may also rest on runs that weren't added for it."]}}